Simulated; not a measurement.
{"formula": "Hf5Ru4Pd", "space_group": "P4/mmm", "property": "relaxed structure and formation energy", "method": {"name": "r²SCAN", "program": "dft", "known_error": "On alloys and other crystals with few anions or none in our tests, it missed measured formation enthalpies by 0.05 eV per atom and volumes by 1.5% on average. Its competing phases and elements may have used any of our builds. Put on one zero, their energies agreed within 0.13 meV per atom in nine of ten, but about one magnetic run in fifty ended in another state."}, "notes": ["A learned potential took the relaxation's first steps, and DFT finished it. No distortion of lower symmetry was looked for, except any that an order of spins or orbitals brings, so the crystal may be unstable against one.", "The values with spin–orbit coupling rest on a further run, with no atom moved. All the others leave it out.", "The hull is built from a list of measured and predicted phases of these elements, in the same method. Most of those were relaxed by a learned potential and then loosely by DFT, which in a few left the potential's cell as it was.", "In our tests the cohesive energies of 22 transition metals missed by 0.4 eV per atom on average, and a compound carries its elements' errors in proportion.", "The states at the Fermi level are averaged over about 0.1 eV.", "A label such as Hf1 counts that element's sites, in the structure's order.", "The formation energy is relative to hcp Hf, hcp Ru and fcc Pd (ferromagnetic in r²SCAN, unlike the real metal; the moments lower that metal by about 10 meV per Pd atom).", "Our list of phases has no other structure of this formula, so none was compared."], "values": {"formation_energy_eV_per_atom": -0.796, "energy_above_hull_meV_per_atom": 32, "cohesive_energy_eV_per_atom": 6.91, "band_gap_eV": 0.0, "states_at_fermi_level_per_eV_per_atom": 0.47, "unenhanced_sommerfeld_coefficient_mJ_per_K2_per_mol_of_atoms": 1.1, "density_g_per_cm3": 13.59, "volume_Å3_per_atom": 17.14, "magnetic_order": "none", "formation_energy_with_spin_orbit_eV_per_atom": -0.805, "band_gap_with_spin_orbit_eV": 0.0, "states_at_fermi_level_with_spin_orbit_per_eV_per_atom": 0.46, "dimensions_of_bonding": 3, "is_polar": false, "nearest_neighbours_Å": {"Hf–Ru": 2.79, "Hf–Pd": 2.89}, "neighbours": {"Hf1": "8 Ru at 2.79 Å and 6 Hf (4 at 3.21 and 2 at 3.25 Å)", "Hf2": "8 Ru (4 at 2.79 and 4 at 2.80 Å) and 6 Hf (4 at 3.21, 1 at 3.25 and 1 at 3.28 Å)", "Hf3": "4 Ru at 2.79 Å, 4 Pd at 2.89 Å and 6 Hf (4 at 3.21, 1 at 3.28 and 1 at 3.58 Å)", "Ru1": "8 Hf at 2.79 Å and 6 Ru (4 at 3.21, 1 at 3.26 and 1 at 3.27 Å)", "Ru2": "8 Hf (4 at 2.79 and 4 at 2.80 Å) and 5 Ru (4 at 3.21 and 1 at 3.27 Å)", "Pd": "8 Hf at 2.89 Å and 4 Pd at 3.21 Å"}, "shortest_distances_of_other_pairs_Å": {"Ru–Pd": 3.42}, "lowest_mixture_of_other_formulas": [{"formula": "HfRu", "space_group": "Pm-3m", "share_of_atoms": 0.8, "formation_energy_eV_per_atom": -0.864, "structure_is_from": "the Materials Project"}, {"formula": "HfPd", "space_group": "Cmcm", "share_of_atoms": 0.2, "formation_energy_eV_per_atom": -0.684, "structure_is_from": "the Materials Project"}], "energy_above_that_mixture_meV_per_atom": 32}, "structure": {"cell": {"a": 3.209, "c": 16.645}, "sites": [["Hf", "1a", 0, 0, 0], ["Hf", "2g", 0, 0, 0.1955], ["Hf", "2g", 0, 0, 0.3923], ["Ru", "2h", 0.5, 0.5, 0.0978], ["Ru", "2h", 0.5, 0.5, 0.2945], ["Pd", "1d", 0.5, 0.5, 0.5]], "relaxed_in": "r²SCAN", "before_relaxation": {"source": "a calculated one from the Alexandria database", "space_group": "P4/mmm", "cell": {"a": 3.209, "c": 16.85}, "sites": [["Hf", "1a", 0, 0, 0], ["Hf", "2g", 0, 0, 0.195], ["Hf", "2g", 0, 0, 0.3912], ["Ru", "2h", 0.5, 0.5, 0.0974], ["Ru", "2h", 0.5, 0.5, 0.2934], ["Pd", "1d", 0.5, 0.5, 0.5]]}}, "notes_on_the_results": {"notes": ["No lower state came from starting with parallel spins. The first, coarse run had moments, which died in the relaxation."]}, "run_times": {"relaxation_and_ground_state": ["The learned potential PET-MAD, first guess at the structure, which DFT may not use (10 atoms): 12 s on 4 vCPUs (AMD EPYC).", "r²SCAN single point, 5 runs (10 atoms): from 17 s (256 k-points, light settings) to 33 s (256 k-points, spin-polarised, light settings) on 4 vCPUs, summing to 1.8 min.", "r²SCAN relaxation, 3 runs (10 atoms): from 10 s (484 k-points, 4 steps) to 25 s (256 k-points, spin-polarised, 7 steps) on 16 vCPUs (AMD EPYC), summing to 59 s.", "r²SCAN single point with band energies (10 atoms, 288 k-points, bands at 145 k-points): 12 s on 16 vCPUs (AMD EPYC).", "r²SCAN single point with density of states (10 atoms, 100 k-points, 800-point k-mesh for the density of states): 19 s on 4 vCPUs (AMD EPYC).", "r²SCAN+SOC single point with density of states (10 atoms, 100 k-points, 800-point k-mesh for the density of states): 21 s on 16 vCPUs (AMD EPYC).", "Together these used 34 vCPU-minutes."]}}